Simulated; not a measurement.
{"formula": "In2MoO6", "space_group": "P4_2/mnm", "property": "point defect", "of": {"defect": "In on Mo's site"}, "method": {"name": "r²SCAN supercell at one k-point, searched from several starting structures in PBEsol, corrected for its size, and set against HSE06's band edges", "program": "VASP 6.6.1, with our DFT code for the band edges and the permittivity, and pydefect 0.10.1 for the correction"}, "notes": ["Charges from +1 to −3 were calculated, in a supercell of 72 atoms whose images lie 9.6 Å apart. There, at one mean-value k-point, away from Γ, VASP relaxed 19 defect structures with PBEsol, and then, with r²SCAN, the best at each charge that the defect held. A relaxation stops, often at its first step in the second functional, once it is predicted to gain under 4 meV more in the first or 8 meV in the second, and that gain is counted. One that runs out of steps may have up to 50 meV left. The size correction (after Kumagai and Oba) uses a static permittivity of 38 to 40 by axis.", "The remaining notes are on the crystal's structure and ground state.", "The gap in r²SCAN is typically 20 to 30% too narrow, by our tests."], "caution": "Some of these results are doubtful; see the notes after them.", "values": {"host_band_gap_eV": 2.32, "stable_charges": [0, -1, -2, -3], "transition_levels": [{"charges": "0/-1", "above_valence_band_eV": 0.97, "below_conduction_band_eV": 1.34}, {"charges": "-1/-2", "above_valence_band_eV": 0.99, "below_conduction_band_eV": 1.32}, {"charges": "-2/-3", "above_valence_band_eV": 1.39, "below_conduction_band_eV": 0.93}], "formation_energy_with_fermi_level_at_valence_band_top_eV": {"+1": 5.88, "0": 5.28, "-1": 6.25, "-2": 7.24, "-3": 8.63}, "formation_energy_with_fermi_level_in_mid_gap_eV": 4.93, "growth_for_these_energies": {"favours_the_defect": "most", "chemical_potentials_from_elements_at_0_K_eV": {"In": -2.98, "Mo": -5.2}, "in_equilibrium_with": ["the phases into which the crystal would decompose, in its place", "O₂ gas at 1000 K and 1 bar", "solid In₂O₃ from the Materials Project", "solid In₂Mo₃O₁₂ from the Materials Project"]}, "opposite_growth": {"chemical_potentials_from_elements_at_0_K_eV": {"In": -1.38, "Mo": -2.0}, "in_equilibrium_with": ["the phases into which the crystal would decompose, in its place", "solid In₂O₃ from the Materials Project", "solid In₂Mo₃O₁₂ from the Materials Project", "solid MoO₂ from the Materials Project"], "adds_to_formation_energy_eV": 1.6}, "unpaired_electrons": {"0": 1, "-1": 0, "-2": 1, "-3": 0}}, "structure": {"cell": {"a": 4.815, "c": 9.549}, "sites": [["In", "4e", 0, 0, 0.3354], ["Mo", "2a", 0, 0, 0], ["O", "4f", 0.2827, 0.2827, 0], ["O", "8j", 0.3118, 0.3118, 0.3505]], "relaxed_in": "r²SCAN", "starting_structure": "a calculated one from the Alexandria database"}, "ground_state": {"method": "r²SCAN", "program": "our DFT code", "energy_above_hull_meV_per_atom": 79, "magnetic_order": "none"}, "notes_on_the_results": {"notes": ["Aligned by the mean electrostatic potential, HSE06's valence-band top lies 0.74 eV below r²SCAN's, and its conduction-band bottom 0.24 eV above r²SCAN's, whose gap is 1.33 eV with the supercell's settings. Unless it is said below, a deep level stays put while those edges move, so its depth changes by that edge's shift.", "At a charge of −3, it has 6 O at 2.09 to 2.14 Å, where Mo had 6 O at 1.92 Å. At a charge of −2, with one unpaired electron and 80% of the atoms' spin on six O, it has 6 O at 2.09 to 2.12 Å, where Mo had 6 O at 1.92 Å. At a charge of −1, it has 6 O at 2.03 to 2.34 Å, where Mo had 6 O at 1.92 Å, and lies 0.4 Å off the site, and one O atom has moved 0.9 Å off its site, and two O have formed a bond of 1.50 Å. At a charge of 0, with one unpaired electron and 71% of the atoms' spin on two O, it has 6 O at 2.01 to 2.41 Å, where Mo had 6 O at 1.92 Å, and lies 0.6 Å off the site, and one O atom has moved 0.9 Å off its site, and two O have formed a bond of 1.44 Å.", "These energies put the crystal 79 meV per atom above its competing phases of other formulas, so it is taken as level with them, which narrows the chemical potentials' range or fixes them.", "At a charge of −1 the defect can capture an electron from the conduction-band bottom, which frees 1.32 eV. Its luminescence isn't settled, since with the atoms held the charge of −2 didn't stay on the defect, so these numbers are only for information. The atoms then move, by 8.7 amu^½ Å in mass-weighted distance, and give 1.85 eV to phonons, which is more than that, so it gives off no light. Of that relaxation, 0.04 eV is the correction for the cell's size, mostly for the ions' polarisation beyond it. The motion and its forces are only those within the cell. By the forces that set off that motion, the phonons' mean energy is 14 meV, and so the Huang–Rhys factor is 132. The two states' parabolas cross 0.04 eV up, which is the classical barrier to capture without light. Any error in HSE06's gap passes into these energies.", "O₂ is taken as no richer than at 1000 K and 1 bar, and all else is at 0 K. No growth is in equilibrium with so unstable a crystal. Its own atoms' chemical potentials are on average 0.08 eV higher than those that are used, and one element's may be many times that, which would shift the formation energies, but not the levels.", "At a charge of +1, where it isn't stable, the last carriers may be the band's own, which only so small a cell holds near the defect. The charge −1 is stable by only 0.01 eV, which is within this method's error, so it may not be stable at all. This In has no valence electron left to give once the defect's charge is −3, so at −1 the further holes are on the host's atoms. Only the nearest neighbours are listed, so longer bonds may be left out."], "on_the_method": {"known_error": "This sort of defect wasn't checked systematically, but donors' levels deeper than 0.1 eV were 0.4 eV from measured ones on average, and anion vacancies' 0.6 eV; formation energies were 0.5 eV off for Schottky and Frenkel pairs, nearly all in halides, and a like calculation of neutral oxygen vacancies was 0.8 eV off."}}, "run_times": {"this_property": ["Our DFT code, r²SCAN single point (18 atoms, 75 k-points): 8 s on 4 vCPUs (Intel Xeon 6975P-C).", "Our DFT code, HSE06 single point (18 atoms, 64 k-points): 39 s on 16 vCPUs (AMD EPYC).", "Our DFT code, r²SCAN single point with band energies (18 atoms, 108 k-points, bands at 4 k-points): 12 s on 4 vCPUs (AMD EPYC).", "Our DFT code, r²SCAN DFPT Γ-point phonons, permittivity and Born charges with their ground state (18 atoms, 100 k-points, further k-points of its own for the field's response): 76 s on 16 vCPUs (AMD EPYC).", "pydefect, finite-size charge corrections, 29 runs: 2 to 5 s each on 4 vCPUs, summing to 82 s.", "Its runs, timed or not, include those on the perfect crystal, and any on an element, but not those behind its hull of competing phases."]}}